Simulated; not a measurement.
{"material": "amorphous Hf₇₅Zr₁₇Si₈ oxide", "family": "amorphous high-κ oxides", "design": {"base": "Hf", "second": "Si", "second_percent": 8, "third": "Zr", "third_percent": 17, "fourth": null, "fourth_percent": 0, "nitrogen": 0}, "nominal_atomic_percent": {"Hf": 25.0, "O": 66.67, "Si": 2.67, "Zr": 5.67}, "method": "One cell of this glass, which learned potentials quenched from the melt and DFT then relaxed. One cell's values scatter about the glass's. Springs kept the hot anions from pairing. So fast a quench leaves more disorder than a real glass has, and the composition may really crystallise or unmix. VASP then calculated the cells in r²SCAN+rVV10 at one k-point, without spin. A cell counts as relaxed if no force is over 0.15 eV/Å. A learned potential proposes how the ions follow a strain or a field, and directions in which it slides are pinned. That can leave one cell's modulus a fifth too high. The moduli are Voigt's averages, an upper bound. Neighbours are counted within 1.32 times the cation's usual distance to its three nearest anions, and their means are over the cations. The mean bond length averages each kind of bond's median. The formation energy is from the elements' crystals and molecules, whose runs had their own cutoff and k-meshes, with no correction. The electrons' responses are plain r²SCAN's. The spectrum is of independent electrons on a finer mesh, with the empty bands raised by HSE06's shift. Tauc's line is fitted where α is 30,000 to 200,000 per cm, and no gap is given where it ends well below the cells' lowest transitions. The index is at 633 nm, from ε∞ in a finite field, with that spectrum's dispersion.", "check_against_measurements": {"summary": "Against measurements on dense films and bulk glasses of oxides and oxynitrides, this method's mean error, and its root-mean-square error in a change, were: density 1% low and 5% (45 cases); Young's modulus 18% low and 21% (29 cases); index 1% high and 3% (34 cases); dielectric constant κ 3% low and 37% (76 cases); Tauc gap 13% low and 23% (31 cases, and 1 with no value). Over amorphous materials of all sorts, they were 1% high and 2% for 50 bond lengths, and 1% high and 13% for 53 coordination numbers. No formation energy or thermal conductivity was compared.", "properties": {"density": {"bar": "met", "least_change_taken_as_resolved": "12%"}, "Young's modulus": {"bar": "missed, with an error in a change of 21% (23% among films), against a bar of 11% and 64% for predicting no change", "least_change_taken_as_resolved": "26%"}, "refractive index": {"bar": "missed, with an error in a change of 4.1% among films, against a bar of 3.5% and 19% for predicting no change", "least_change_taken_as_resolved": "7%"}, "dielectric constant κ": {"bar": "missed, with an error in a change of 37% (45% among films), against a bar of 15% and 90% for predicting no change", "least_change_taken_as_resolved": "57%"}, "Tauc gap": {"bar": "missed, with an error in a change of 23%, against a bar of 9% and 39% for predicting no change", "least_change_taken_as_resolved": "26%"}, "mean bond length": {"bar": "missed, with an error in a change of 2.7% among films, against a bar of 2% and 22% for predicting no change", "least_change_taken_as_resolved": "4%"}, "mean coordination number": {"bar": "missed, with an error in a change of 13% (15% among films), against a bar of 10% and 69% for predicting no change", "least_change_taken_as_resolved": "17%"}}}, "atoms_in_the_cell": {"Hf": 25, "O": 68, "Si": 3, "Zr": 6}, "density_g_per_cm3": 8.601, "youngs_modulus_gpa": 151.434, "mean_coordination": 6.412, "mean_bond_length_angstrom": 2.093, "formation_energy_ev_per_atom": -3.657, "static_dielectric_constant": 21.286, "refractive_index": 2.118, "tauc_gap_ev": 5.252, "bulk_modulus_gpa": 149.384, "shear_modulus_gpa": 56.885, "electronic_dielectric_constant": 4.353, "hse06_gap_between_levels_at_gamma_ev": 4.893, "failures": [], "structure_from_the_learned_potential": {"cubic_cell_side_angstrom": 10.641, "positions_angstrom": {"Hf": [[10.531, 5.567, 0.48], [2.637, 5.693, 6.687], [0.061, 7.073, 8.316], [4.32, 3.378, 1.27], [0.978, 9.598, 10.023], [8.373, 4.795, 7.991], [3.674, 8.824, 7.89], [6.076, 1.066, 7.28], [8.132, 3.248, 2.233], [5.704, 0.538, 3.467], [0.93, 1.934, 0.94], [3.277, 6.333, 10.134], [5.182, 4.524, 8.258], [1.368, 8.33, 5.126], [5.445, 8.626, 0.572], [8.741, 8.59, 0.842], [2.915, 9.333, 2.463], [2.94, 6.047, 2.717], [1.292, 3.577, 4.334], [5.245, 7.966, 4.799], [8.444, 8.887, 4.432], [8.691, 2.327, 5.662], [7.289, 5.221, 5.018], [9.106, 1.102, 9.151], [3.632, 1.414, 9.354]], "O": [[8.517, 0.59, 4.551], [9.732, 6.953, 1.857], [6.914, 4.739, 9.424], [5.556, 8.533, 6.801], [4.119, 9.879, 4.375], [4.721, 10.143, 1.932], [7.003, 10.039, 0.572], [0.453, 1.103, 9.727], [7.438, 3.15, 4.227], [5.407, 5.24, 4.319], [7.195, 7.224, 4.82], [6.928, 7.534, 1.626], [10.462, 9.186, 8.04], [1.298, 2.016, 2.905], [5.288, 1.551, 0.176], [6.609, 5.285, 6.95], [3.007, 3.937, 2.803], [0.426, 5.108, 3.134], [2.872, 2.099, 0.479], [0.63, 3.683, 0.072], [3.373, 8.184, 0.744], [9.556, 3.023, 8.422], [1.698, 10.286, 4.005], [5.261, 9.096, 9.234], [1.787, 7.747, 3.253], [5.307, 1.42, 5.359], [3.342, 7.556, 5.827], [8.728, 6.867, 7.673], [9.521, 10.063, 10.376], [7.05, 1.361, 2.176], [9.606, 0.834, 7.106], [4.105, 4.189, 6.582], [9.671, 1.907, 1.998], [1.857, 5.951, 0.948], [8.701, 4.72, 0.908], [7.381, 2.521, 7.15], [9.3, 9.543, 2.687], [8.291, 9.209, 6.498], [2.723, 2.373, 5.141], [2.353, 2.327, 8.218], [8.531, 5.213, 3.375], [9.919, 7.312, 4.426], [2.798, 10.255, 9.381], [4.718, 2.249, 2.998], [0.917, 6.943, 6.505], [7.713, 7.759, 9.924], [4.061, 6.363, 8.107], [10.524, 2.222, 4.889], [8.912, 4.39, 6.038], [1.379, 10.272, 1.276], [7.881, 1.903, 10.485], [7.383, 10.581, 8.41], [4.189, 0.218, 7.406], [10.548, 7.705, 10.339], [2.151, 9.655, 6.574], [2.67, 5.229, 4.676], [5.17, 2.409, 8.366], [9.973, 5.372, 9.186], [5.303, 6.785, 10.238], [4.272, 7.597, 3.109], [6.547, 9.438, 4.064], [4.015, 4.294, 9.935], [1.74, 5.464, 8.688], [4.437, 5.49, 1.44], [1.127, 4.169, 6.472], [2.091, 7.938, 8.98], [6.343, 3.867, 1.509], [10.374, 9.651, 5.325]], "Si": [[9.734, 9.917, 6.8], [9.84, 6.179, 3.286], [6.756, 1.012, 0.596]], "Zr": [[10.427, 0.596, 3.514], [6.656, 5.706, 0.634], [7.13, 8.473, 8.154], [3.128, 0.479, 5.6], [4.353, 3.557, 4.574], [0.879, 3.574, 8.457]]}}, "structure_relaxed_by_dft": {"cubic_cell_side_angstrom": 10.607, "positions_angstrom": {"Hf": [[10.515, 5.544, 0.443], [2.572, 5.714, 6.646], [0.02, 7.053, 8.257], [4.317, 3.325, 1.299], [0.973, 9.585, 9.899], [8.352, 4.707, 7.988], [3.747, 8.736, 7.938], [6.236, 1.128, 7.145], [8.142, 3.186, 2.174], [5.819, 0.704, 3.831], [0.926, 1.968, 0.809], [3.256, 6.308, 10.109], [5.143, 4.521, 8.239], [1.487, 8.372, 5.126], [5.444, 8.6, 0.685], [8.734, 8.602, 0.81], [2.9, 9.307, 2.345], [2.98, 6.043, 2.729], [1.173, 3.523, 4.208], [5.233, 8.135, 4.793], [8.407, 8.689, 4.411], [8.662, 2.389, 5.71], [7.163, 5.168, 4.948], [9.03, 1.162, 9.064], [3.782, 1.351, 9.288]], "O": [[7.335, 0.814, 5.374], [9.685, 6.958, 1.8], [6.885, 4.782, 9.388], [5.588, 8.365, 6.84], [4.377, 10.063, 4.778], [4.679, 10.102, 2.029], [7.014, 9.978, 0.599], [0.492, 1.133, 9.573], [7.46, 3.113, 4.186], [5.297, 5.169, 4.258], [7.089, 7.173, 4.818], [6.947, 7.514, 1.661], [10.458, 9.176, 7.955], [1.397, 1.968, 2.775], [5.301, 1.498, 0.21], [6.566, 5.103, 6.882], [2.934, 3.92, 2.766], [0.234, 4.956, 2.988], [2.887, 2.109, 0.349], [0.709, 3.713, 10.575], [3.328, 8.14, 0.723], [9.701, 3.041, 8.39], [1.877, 10.214, 3.99], [5.295, 9.022, 9.291], [1.781, 7.713, 3.255], [5.027, 1.824, 5.536], [3.325, 7.548, 5.771], [8.642, 6.835, 7.623], [9.498, 10.083, 10.278], [7.071, 1.31, 2.266], [9.636, 0.86, 7.002], [3.964, 4.236, 6.6], [9.718, 1.868, 1.891], [1.861, 5.936, 0.977], [8.735, 4.647, 0.855], [7.588, 2.564, 7.46], [9.247, 9.598, 2.73], [8.329, 9.113, 6.426], [2.533, 2.348, 5.052], [2.473, 2.008, 7.868], [8.317, 5.229, 3.237], [9.799, 7.171, 4.37], [2.848, 10.196, 9.398], [4.746, 2.254, 3.026], [0.869, 6.974, 6.437], [7.734, 7.686, 9.931], [4.029, 6.417, 8.09], [10.296, 2.045, 4.601], [8.864, 4.388, 5.981], [1.266, 10.261, 1.284], [7.876, 1.881, 10.52], [7.425, 10.529, 8.355], [4.443, 0.146, 7.526], [10.53, 7.729, 10.267], [2.217, 9.653, 6.642], [2.499, 5.206, 4.627], [5.213, 2.469, 8.294], [9.908, 5.398, 9.149], [5.278, 6.756, 10.278], [4.261, 7.664, 3.114], [6.616, 9.396, 3.86], [3.957, 4.294, 9.905], [1.735, 5.4, 8.589], [4.468, 5.437, 1.483], [1.058, 4.076, 6.412], [2.067, 7.898, 8.933], [6.354, 3.8, 1.453], [10.321, 9.698, 5.183]], "Si": [[9.729, 9.902, 6.708], [9.689, 6.099, 3.182], [6.76, 0.976, 0.69]], "Zr": [[0.079, 0.456, 3.294], [6.666, 5.688, 0.66], [7.154, 8.42, 8.153], [3.138, 0.696, 5.965], [4.19, 3.547, 4.591], [1.054, 3.41, 8.342]]}}, "run_times": ["melt and quench on the learned potential PET-MAD-S 1.6 (with VASP's single points, to correct its pressure), 6 runs (99 to 102 atoms): 3,569 to 8,179 s each on 4 vCPUs (AMD EPYC, Intel Xeon).", "r²SCAN+rVV10 relaxation in VASP, 6 runs (99 to 102 atoms): 350 to 2,167 s each on 16 vCPUs (AMD EPYC).", "r²SCAN response to a field in VASP, 4 runs (99 to 102 atoms): 1,174 to 2,642 s each on 16 vCPUs (AMD EPYC, Intel Xeon).", "r²SCAN+rVV10 force constants in VASP, 4 runs (99 to 102 atoms): 612 to 840 s each on 16 vCPUs (AMD EPYC).", "r²SCAN+rVV10 elastic constants in VASP, 6 runs (99 to 102 atoms): 740 to 1,692 s each on 16 vCPUs (AMD EPYC, Intel Xeon).", "HSE06 levels in VASP, 4 runs (99 to 102 atoms): 264 to 330 s each on 16 vCPUs (AMD EPYC).", "r²SCAN optical spectrum in VASP, 4 runs (99 to 102 atoms): 545 to 858 s each on 16 vCPUs (AMD EPYC, Intel Xeon)."]}